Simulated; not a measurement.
{"formula": "La2MnNi3P4", "space_group": "P-4m2", "property": "relaxed structure and formation energy", "method": {"name": "r²SCAN", "program": "dft", "known_error": "On magnetic metals in our tests, it missed measured formation enthalpies by 0.08 eV per atom and volumes by 2% on average. Its competing phases and elements may have used any of our builds. Put on one zero, their energies agreed within 0.13 meV per atom in nine of ten, but about one magnetic run in fifty ended in another state."}, "notes": ["A learned potential took the relaxation's first steps, and DFT finished it. No distortion of lower symmetry was looked for, except any that an order of spins or orbitals brings, so the crystal may be unstable against one.", "The hull is built from a list of measured and predicted phases of these elements, in the same method. Most of those were relaxed by a learned potential and then loosely by DFT, which in a few left the potential's cell as it was.", "In our tests the cohesive energies of 22 transition metals missed by 0.4 eV per atom on average, and a compound carries its elements' errors in proportion.", "The states at the Fermi level are averaged over about 0.1 eV.", "A label such as Ni1 counts that element's sites, in the structure's order.", "Our list of phases has no other structure of this formula, so none was compared.", "r²SCAN can give a metal moments that are too large, or that the real one lacks, and can choose the wrong order."], "structure": {"cell": {"a": 4.119, "c": 9.434}, "sites": [["La", "2g", 0, 0.5, 0.26], ["Mn", "1a", 0, 0, 0], ["Ni", "1b", 0.5, 0.5, 0], ["Ni", "2g", 0, 0.5, 0.6042], ["P", "1c", 0.5, 0.5, 0.5], ["P", "1d", 0, 0, 0.5], ["P", "2g", 0, 0.5, 0.864]], "relaxed_in": "r²SCAN", "before_relaxation": {"source": "a calculated one from the Alexandria database", "space_group": "P-4m2", "cell": {"a": 4.113, "c": 9.397}, "sites": [["La", "2g", 0, 0.5, 0.2589], ["Mn", "1a", 0, 0, 0], ["Ni", "1b", 0.5, 0.5, 0], ["Ni", "2g", 0, 0.5, 0.6097], ["P", "1c", 0.5, 0.5, 0.5], ["P", "1d", 0, 0, 0.5], ["P", "2g", 0, 0.5, 0.8668]]}}, "values": {"formation_energy_eV_per_atom": -1.056, "energy_above_hull_meV_per_atom": 38, "cohesive_energy_eV_per_atom": 4.91, "band_gap_eV": 0.0, "states_at_fermi_level_per_eV_per_atom": 0.34, "unenhanced_sommerfeld_coefficient_mJ_per_K2_per_mol_of_atoms": 0.81, "density_g_per_cm3": 6.57, "volume_Å3_per_atom": 16.0, "magnetic_order": "antiferromagnetic", "kind_of_order_is_decided_in_this_method": true, "net_moment_μB_per_formula_unit": 0.0, "dimensions_of_bonding": 3, "is_polar": false, "nearest_neighbours_Å": {"Ni–P": 2.28, "Mn–P": 2.43, "La–P": 3.06}, "neighbours": {"La": "8 P (4 at 3.06 and 4 at 3.14 Å), 7 Ni (4 at 3.18, 2 at 3.20 and 1 at 3.25 Å) and 2 Mn at 3.20 Å [1 more P at 3.74 Å]", "Mn": "4 P at 2.43 Å, 4 Ni at 2.91 Å and 4 La at 3.20 Å [MnP₄ tetrahedron, angles 106 to 116°]", "Ni1": "4 P at 2.43 Å, 4 Mn at 2.91 Å and 4 La at 3.20 Å [NiP₄ tetrahedron, angles 106 to 116°]", "Ni2": "5 P (4 at 2.28 and 1 at 2.45 Å) and 5 La (4 at 3.18 and 1 at 3.25 Å) [distorted NiP₅ square pyramid]", "P1 and P2": "4 Ni at 2.28 Å and 4 La at 3.06 Å", "P3": "2 Mn at 2.43 Å, 3 Ni (2 at 2.43 and 1 at 2.45 Å) and 4 La at 3.14 Å"}, "shortest_distances_of_other_pairs_Å": {"Ni–Ni": 3.51}, "lowest_mixture_of_other_formulas": [{"formula": "LaNi5P3", "space_group": "Cmcm", "share_of_atoms": 0.335, "formation_energy_eV_per_atom": -0.864, "structure_is_from": "the Materials Project"}, {"formula": "MnNiP", "space_group": "Pnma", "share_of_atoms": 0.3, "formation_energy_eV_per_atom": -0.64, "structure_is_from": "the Materials Project"}, {"formula": "LaP", "space_group": "Fm-3m", "share_of_atoms": 0.298, "formation_energy_eV_per_atom": -1.823, "structure_is_from": "the Materials Project"}, {"formula": "La6Ni6P17", "space_group": "I-43m", "share_of_atoms": 0.067, "formation_energy_eV_per_atom": -1.038, "structure_is_from": "the Materials Project"}], "energy_above_that_mixture_meV_per_atom": 38}, "notes_on_the_results": {"notes": ["Through its 8 P, La shares faces with 4 La and 5 Ni, edges with 4 La, 2 Mn and 2 Ni, and corners with 4 La, 4 Mn and 8 Ni. Through its 4 P, Mn shares edges with 4 La and 4 Ni, and corners with 8 La, 4 Mn (Mn–P–Mn 116°) and 4 Ni. Through its 4 P, Ni1 shares edges with 4 La and 4 Mn, and corners with 8 La and 8 Ni (Ni–P–Ni 116 to 122°). Through its 5 P, Ni2 shares faces with 5 La, edges with 4 Ni, and corners with 4 La, 2 Mn and 6 Ni (Ni–P–Ni 122 to 129°).", "The formation energy is relative to double hcp La, antiferromagnetic δ-Mn (lower in r²SCAN than its usual form), ferromagnetic fcc Ni and black P (measured enthalpies usually start from red P or else from white P, which lies higher)."]}, "run_times": {"relaxation_and_ground_state": ["The learned potential PET-OMat, first guess at the structure, which DFT may not use (10 atoms): 8 s on 4 vCPUs (AMD EPYC).", "r²SCAN single point, 8 runs (spin-polarised): from 14 s (10 atoms, 64 k-points) to 44 s (20 atoms, 98 k-points, light settings) on 4 vCPUs (AMD EPYC), summing to 3.6 min.", "r²SCAN single point, 4 runs (spin-polarised): from 16 s (10 atoms, 576 k-points) to 30 s (20 atoms, 288 k-points) on 16 vCPUs (AMD EPYC), summing to 95 s.", "r²SCAN relaxation, 2 runs (spin-polarised, 5 steps): 20 s (10 atoms, 256 k-points) and 35 s (20 atoms, 147 k-points) on 16 vCPUs (AMD EPYC).", "r²SCAN single point with band energies (20 atoms, 288 k-points, bands at 87 k-points, spin-polarised): 70 s on 16 vCPUs (AMD EPYC).", "Together these used 74 vCPU-minutes."]}}